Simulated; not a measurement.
{"title": "SiHCl₃(g) + H* → SiHCl₂* + HCl(g), at a surface Si atom that is rebonded to a step on H-covered Si(001)-2×1 with rebonded SB steps", "sort": "exchange with a surface group", "process": "epitaxy on Si from the vapour, or its doping, pretreatment or contamination", "equation": "SiHCl₃(g) + H* → SiHCl₂* + HCl(g)", "surface": "H-covered Si(001)-2×1 with rebonded SB steps: a strip of the top layer, three dimers long, that repeats every eight surface spacings. The steps cross its dimer rows, and the lower terrace's first atoms are bonded to their edges. Each dangling bond bears H. The site is a surface Si atom that is rebonded to a step. In the equation, * marks a group on the surface.", "molecules": ["trichlorosilane"], "series": [{"series": "exchange with a surface group, as the face changes (reaction: SiHCl₃(g) + H* → SiHCl₂* + HCl(g); crystal: Si; cover of the other sites: H)", "what_changes": "the face", "here": "(001)-2×1 with rebonded SB steps, at a surface Si atom that is rebonded to a step"}, {"series": "exchange with a surface group, as the reaction changes (crystal: Si; face: (001)-2×1 with rebonded SB steps; cover of the other sites: H; at a surface Si atom that is rebonded to a step)", "what_changes": "the reaction", "here": "SiHCl₃(g) + H* → SiHCl₂* + HCl(g)"}], "method": {"slab": "The slab has 7 atomic layers, and was built at the bulk's r²SCAN+rVV10 lattice constants. Its lowest two layers are held, as is the underside's ending of H. The top's reconstruction and cover were chosen, and weren't tested against others. For this record DFT relaxed all but the 128 held atoms of the slab's 296 (Si₂₀₄H₉₂), in a periodic cell of 15.37 by 30.75 Å at 90° (4.73 nm²) that is 25 Å high.", "dft": "Plane-wave PAW DFT in our DFT code, with a cutoff of 510 eV (around which the plane waves fade out), the single k-point (0.25, 0.25), Gaussian smearing of 0.02 eV and a dipole correction. Each gas is one molecule in a box, at the same cutoff. Structures were converged on r²SCAN+rVV10's own forces, to 0.03 eV/Å unless a doubt says otherwise, by our optimiser, in which a learned potential only chooses the next point. Each energy is then a single point with a search for lower electronic states, magnetic ones included. The values in HSE06-D3(BJ), rev-vdW-DF2, RPBE and ωB97M-V are such single points on r²SCAN+rVV10's structures, and not those methods' own minima or saddles. RPBE has no dispersion term, so can put a state that dispersion binds, as it does a large adsorbed molecule, far too high.", "search": "Paths were searched with the potential PET-MAD (PET-MAD-S 1.6, learned from r²SCAN without spin), with D3(BJ) added. From 2 choices of reacting atoms it relaxed 112 poses with the bonds half made, tried to climb from 16 of them to saddles, and drove the bonds from 10 other starts, and found 15 paths, repeats included. The choices were of these sorts: the two bonds swap partners; the molecule's Si atom gives one of its own H atoms to the leaving group, and takes the surface's. 3 of the lowest paths were then tried in DFT. The record gives one that runs downhill from the gas if there is one, and otherwise the lowest, preferring those without side reactions. Each saddle has a negative curvature in DFT, and was followed down on both sides. A lower path, or another reaction altogether, may exist. Any barrier between the gas and the path's start wasn't searched for in DFT.", "clusters": "A value “on a cluster” is the slab's in ωB97M-V, plus the named method's less ωB97M-V's on H11Cl3Si5, which is cut from each structure around the reacting atoms, with H on its 9 cut bonds. A gas is its own cluster. Those runs are our DFT code's, all-electron and scalar-relativistic, with the functionals in x2c-TZVPPall with added diffuse functions, and with no counterpoise correction. CCSD(T) is on restricted Hartree–Fock orbitals, with a frozen core and frozen natural orbitals, in x2c-TZVPPall, and MP2 adds the step to x2c-QZVPPall with diffuse functions, without extrapolating. Whatever the cluster leaves out, such as most of a molecule's binding by dispersion, stays the hybrid's. As a test of the cut, the change from r²SCAN+rVV10 to ωB97M-V in the barrier differs by 0.06 eV between cluster and slab, or 3% of that value.", "zero_point_terms": "They are harmonic, from the vibrations of 10 atoms at and around the reacting bonds, with all the others held. Each is for r²SCAN+rVV10's own states, and needn't suit a method whose value is between others.", "warnings": "The optimiser's points go through the program's interface for dynamics, which can warn of a trajectory's energy whenever the search jumps to an unrelated structure. A real change of electronic state at a given structure shows against its single point, and is then listed as a doubt."}, "known_errors": ["This sort of step hasn't been checked against measurements. Where 17 of our saddles' energies from the gas were set against experiments, mostly for small molecules on silicon and metals, r²SCAN+rVV10 was off by 0.38 eV on average (70% of their mean size), and too low in 16. On the same structures the error was 0.30 eV (55%) in rev-vdW-DF2, 0.28 eV (51%) in RPBE.", "In 94 random steps of this kind, a second search with two to four times the tries found a path more than 0.1 eV lower, or one with no barrier, in 6, where barriers averaged 1.0 eV. Six slower ones hadn't ended, and neither search can find a mechanism that wasn't among its routes.", "On our structures, mostly of non-metals, VASP's single points repeated 133 of r²SCAN+rVV10's barriers to 0.008 eV on average (1% of their mean size), and 159 reaction energies to 0.012 eV (1%). A finer k-mesh moved such values by under 0.01 eV on average (under 1%), and by 0.17 eV at most.", "Energies are electronic ones, extrapolated to no smearing, with no zero-point, thermal or entropy terms and no spin–orbit coupling. They hold for this slab and coverage, and the slab's size wasn't varied for this case."], "reacting_bonds": {"site_and_mechanism": "the two bonds swap partners", "bonds_to_form": ["Si297–Si23", "Cl298–H295"], "bonds_to_break": ["Si297–Cl298", "Si23–H295"]}, "outcome": "One saddle was found on the path.", "values": [{"quantity": "barrier", "definition": "The energy of the saddle less that of the path's start.", "eV": {"r²SCAN+rVV10": 1.89, "CCSD(T) on a cluster": 2.16, "HSE06-D3(BJ)": 1.87, "rev-vdW-DF2": 1.72, "RPBE": 2.12, "ωB97M-V": 2.12}, "agreement": "The slab's 4 methods with dispersion span 0.40 eV, or 21% of r²SCAN+rVV10's value.", "zero_point_term_to_add_eV": {"r²SCAN+rVV10": -0.08}}, {"quantity": "saddle's energy from the gas", "definition": "The energy of the saddle less that of the reactants apart. It's negative where the saddle lies below the gas's level.", "eV": {"r²SCAN+rVV10": 1.56, "CCSD(T) on a cluster": 1.73, "HSE06-D3(BJ)": 1.39, "rev-vdW-DF2": 1.4, "RPBE": 2.48, "ωB97M-V": 1.67}, "agreement": "The slab's 4 methods with dispersion agree on the sign, and span 0.28 eV, or 18% of r²SCAN+rVV10's value. RPBE, without dispersion, has the same sign as r²SCAN+rVV10.", "zero_point_term_to_add_eV": {"r²SCAN+rVV10": -0.07}}, {"quantity": "reverse barrier", "definition": "The energy of the saddle less that of the path's end.", "eV": {"r²SCAN+rVV10": 1.22, "CCSD(T) on a cluster": 1.51, "HSE06-D3(BJ)": 1.35, "rev-vdW-DF2": 1.14, "RPBE": 1.34, "ωB97M-V": 1.43}, "agreement": "The slab's 4 methods with dispersion span 0.29 eV, or 24% of r²SCAN+rVV10's value.", "zero_point_term_to_add_eV": {"r²SCAN+rVV10": -0.05}}, {"quantity": "largest rise", "definition": "Each method's own largest rise from one state to a later one, between the reactants and the products, among the states that it calculated. In r²SCAN+rVV10 it's from the path's start to the saddle.", "eV": {"r²SCAN+rVV10": 1.89, "CCSD(T) on a cluster": 2.16, "HSE06-D3(BJ)": 1.87, "rev-vdW-DF2": 1.72, "RPBE": 2.48, "ωB97M-V": 2.12}, "agreement": "The slab's 4 methods with dispersion span 0.40 eV, or 21% of r²SCAN+rVV10's value.", "zero_point_term_to_add_eV": {"r²SCAN+rVV10": -0.08}}, {"quantity": "adsorption energy", "definition": "The energy of the path's start less that of the reactants apart. It's negative where the gas binds, before it reacts. Only places near the reacting sites were searched.", "eV": {"r²SCAN+rVV10": -0.33, "CCSD(T) on a cluster": -0.43, "HSE06-D3(BJ)": -0.48, "rev-vdW-DF2": -0.32, "RPBE": 0.36, "ωB97M-V": -0.45}, "agreement": "The slab's 4 methods with dispersion agree on the sign, and span 0.16 eV, or 48% of r²SCAN+rVV10's value. RPBE, without dispersion, has the opposite sign to r²SCAN+rVV10.", "zero_point_term_to_add_eV": {"r²SCAN+rVV10": 0.02}}, {"quantity": "reaction energy", "definition": "The energy of the products apart less that of the reactants apart. It's negative where the step releases energy. The surface after was relaxed from this path's end, and may not be in its lowest form.", "eV": {"r²SCAN+rVV10": 0.54, "CCSD(T) on a cluster": 0.45, "HSE06-D3(BJ)": 0.28, "rev-vdW-DF2": 0.43, "RPBE": 0.84, "ωB97M-V": 0.49}, "agreement": "The slab's 4 methods with dispersion agree on the sign, and span 0.26 eV, or 48% of r²SCAN+rVV10's value. RPBE, without dispersion, has the same sign as r²SCAN+rVV10.", "zero_point_term_to_add_eV": {"r²SCAN+rVV10": -0.05}}, {"quantity": "reaction energy before anything leaves", "definition": "The energy of the path's end less that of the reactants apart.", "eV": {"r²SCAN+rVV10": 0.34, "CCSD(T) on a cluster": 0.23, "HSE06-D3(BJ)": 0.04, "rev-vdW-DF2": 0.25, "RPBE": 1.15, "ωB97M-V": 0.24}, "agreement": "The slab's 4 methods with dispersion agree on the sign, and span 0.30 eV, or 88% of r²SCAN+rVV10's value. RPBE, without dispersion, has the same sign as r²SCAN+rVV10.", "zero_point_term_to_add_eV": {"r²SCAN+rVV10": -0.01}}, {"quantity": "desorption energy of what leaves", "definition": "The energy of the products apart less that of the path's end. It includes the surface's relaxation afterwards, and no barrier to it was searched for.", "eV": {"r²SCAN+rVV10": 0.2, "CCSD(T) on a cluster": 0.22, "HSE06-D3(BJ)": 0.23, "rev-vdW-DF2": 0.18, "RPBE": -0.31, "ωB97M-V": 0.25}, "agreement": "The slab's 4 methods with dispersion agree on the sign, and span 0.07 eV, or 35% of r²SCAN+rVV10's value. RPBE, without dispersion, has the opposite sign to r²SCAN+rVV10.", "zero_point_term_to_add_eV": {"r²SCAN+rVV10": -0.04}}], "rate_constants": {"about": "log₁₀ of rates in s⁻¹ over one saddle at one site, by harmonic transition-state theory. Each takes its method's energies, and r²SCAN+rVV10's quantum vibrations of the atoms that the zero-point terms cover, with those under 50 cm⁻¹ raised to that. The spread is that of the methods with dispersion. It isn't the whole error, since tunnelling, other paths, anharmonic motion and the other atoms' entropy are left out. None is given where a barrier is too low for the theory, or from a molecule that the method binds by under 3kT. They haven't been checked against measurements, and aren't rates of growth or etching.", "tables": [{"of": "From the gas over the saddle. It's for a free site and an ideal gas at 1 Torr, and holds while adsorbed molecules mostly desorb again. None is given where they would mostly fill the site.", "rates": [{"celsius": 400, "log10_per_second": {"r²SCAN+rVV10": -9.8, "CCSD(T) on a cluster": -11.1, "HSE06-D3(BJ)": -8.5, "rev-vdW-DF2": -8.5, "RPBE": -16.7, "ωB97M-V": -10.6}, "spread_in_decades": 2.6}, {"celsius": 600, "log10_per_second": {"r²SCAN+rVV10": -6.9, "CCSD(T) on a cluster": -7.9, "HSE06-D3(BJ)": -5.9, "rev-vdW-DF2": -6.0, "RPBE": -12.3, "ωB97M-V": -7.6}, "spread_in_decades": 2.0}, {"celsius": 800, "log10_per_second": {"r²SCAN+rVV10": -5.1, "CCSD(T) on a cluster": -5.9, "HSE06-D3(BJ)": -4.3, "rev-vdW-DF2": -4.3, "RPBE": -9.4, "ωB97M-V": -5.6}, "spread_in_decades": 1.6}, {"celsius": 1000, "log10_per_second": {"r²SCAN+rVV10": -3.8, "CCSD(T) on a cluster": -4.5, "HSE06-D3(BJ)": -3.2, "rev-vdW-DF2": -3.2, "RPBE": -7.5, "ωB97M-V": -4.3}, "spread_in_decades": 1.3}]}, {"of": "From the path's start over the saddle. The molecule can desorb instead, so this doesn't rank gases by how readily they react.", "rates": [{"celsius": 400, "log10_per_second": {"r²SCAN+rVV10": -0.7, "CCSD(T) on a cluster": -2.8, "HSE06-D3(BJ)": -0.6, "rev-vdW-DF2": 0.5, "RPBE": null, "ωB97M-V": -2.5}, "spread_in_decades": 3.3}, {"celsius": 600, "log10_per_second": {"r²SCAN+rVV10": 2.4, "CCSD(T) on a cluster": 0.8, "HSE06-D3(BJ)": 2.5, "rev-vdW-DF2": 3.4, "RPBE": null, "ωB97M-V": 1.1}, "spread_in_decades": 2.6}, {"celsius": 800, "log10_per_second": {"r²SCAN+rVV10": 4.4, "CCSD(T) on a cluster": 3.1, "HSE06-D3(BJ)": 4.5, "rev-vdW-DF2": 5.2, "RPBE": null, "ωB97M-V": 3.3}, "spread_in_decades": 2.1}, {"celsius": 1000, "log10_per_second": {"r²SCAN+rVV10": null, "CCSD(T) on a cluster": 4.7, "HSE06-D3(BJ)": 5.9, "rev-vdW-DF2": null, "RPBE": null, "ωB97M-V": 4.9}}]}, {"of": "Backwards from the path's end over the saddle. The molecule can desorb instead, so this doesn't rank gases by how readily they react.", "rates": [{"celsius": 400, "log10_per_second": {"r²SCAN+rVV10": null, "CCSD(T) on a cluster": 1.3, "HSE06-D3(BJ)": 2.5, "rev-vdW-DF2": null, "RPBE": null, "ωB97M-V": 1.8}}]}]}, "states": {"about": "All of these are r²SCAN+rVV10's, unless a key names another method. An atom's number is its place in the cell, and a bonded neighbour is any atom within about 1.3 times the sum of the covalent radii, which at a saddle can be a mere contact. Energies count from the surface before the step, with any arriving gas far away. An imaginary wavenumber is from DFT's curvature along a direction that the optimiser's model gave, so its size is a lower limit. Stiff vibrations are the harmonic ones above 1300 cm⁻¹, of the atoms around the reacting bonds alone. Bader's charges are left out where their basins were doubtful, and on a slab with covalent bonds between like atoms, where their signs can mislead. Löwdin's are on another scale, and are too positive by the electrons that their orbitals miss, as their mean shows. A slab's gap and edges are those of the whole thin slab at its k-points, surface states and underside included, so they aren't the material's own. Those points omit Γ, so they can overstate even the slab's gap, and serve only to compare states. Where a molecule has no bound empty level, its LUMO is a state of its box. The dipole is the whole cell's, and is positive where its positive end is on top.", "in_order": [{"state": "the surface before the step", "is": "a minimum", "lengths_Å": {"Si23–H295": 1.49}, "stiff_vibrations_per_cm": [2156], "bonded_neighbours_Å": {"Si23": "H295 1.49, Si55 2.38, Si54 2.40, Si27 2.50", "H295": "Si23 1.49"}, "loewdin_charges_e": {"Si23": 0.17, "H295": -0.04, "mean of all atoms": 0.04}, "gap_eV": {"r²SCAN+rVV10": 1.42, "HSE06-D3(BJ)": 1.85}, "band_edges_from_the_vacuum_eV": {"r²SCAN+rVV10": {"highest_filled": -5.29, "lowest_empty": -3.87}, "HSE06-D3(BJ)": {"highest_filled": -5.52, "lowest_empty": -3.67}}, "dipole_e_Å": 0.47}, {"state": "the arriving gas", "is": "a molecule of SiHCl₃", "lengths_Å": {"Si297–Cl298": 2.03}, "stiff_vibrations_per_cm": [2303], "bonded_neighbours_Å": {"Si297": "H301 1.47, Cl300 2.03, Cl298 2.03, Cl299 2.03", "Cl298": "Si297 2.03"}, "loewdin_charges_e": {"Si297": 1.09, "Cl298": -0.22, "mean of all atoms": 0.07}, "homo_lumo_gap_eV": {"r²SCAN+rVV10": 7.45, "HSE06-D3(BJ)": 8.21}}, {"state": "the path's start", "is": "a minimum", "energy_eV": -0.33, "lengths_Å": {"Si297–Si23": 4.39, "Cl298–H295": 3.04, "Si297–Cl298": 2.04, "Si23–H295": 1.49}, "stiff_vibrations_per_cm": [2193, 2301], "bonded_neighbours_Å": {"Si23": "H295 1.49, Si55 2.39, Si54 2.40, Si27 2.49", "H295": "Si23 1.49", "Si297": "H301 1.47, Cl300 2.03, Cl299 2.03, Cl298 2.04", "Cl298": "Si297 2.04"}, "loewdin_charges_e": {"Si23": 0.18, "H295": -0.07, "Si297": 1.07, "Cl298": -0.21, "mean of all atoms": 0.04}, "gap_eV": {"r²SCAN+rVV10": 1.42, "HSE06-D3(BJ)": 1.86}, "dipole_e_Å": 0.58}, {"state": "the saddle", "is": "a saddle", "energy_eV": 1.56, "lengths_Å": {"Si297–Si23": 2.71, "Cl298–H295": 1.91, "Si297–Cl298": 2.87, "Si23–H295": 1.74}, "angles_deg": {"Cl298–Si297–Si23": 77, "H295–Si23–Si297": 36, "Si297–Cl298–H295": 33, "Si23–H295–Cl298": 143}, "imaginary_wavenumber_per_cm": 522, "stiff_vibrations_per_cm": [1499, 2316], "bonded_neighbours_Å": {"Si23": "H295 1.74, Si55 2.38, Si54 2.39, Si27 2.49, Si297 2.71", "H295": "Si297 1.64, Si23 1.74", "Si297": "H301 1.46, H295 1.64, Cl299 2.03, Cl300 2.07, Si23 2.71", "Cl298": "none"}, "loewdin_charges_e": {"Si23": 0.17, "H295": 0.05, "Si297": 0.94, "Cl298": -0.49, "mean of all atoms": 0.04}, "gap_eV": {"r²SCAN+rVV10": 1.4, "HSE06-D3(BJ)": 1.83}, "dipole_e_Å": 0.35}, {"state": "the path's end", "is": "a minimum", "energy_eV": 0.34, "lengths_Å": {"Si297–Si23": 2.34, "Cl298–H295": 1.29, "Si297–Cl298": 3.47, "Si23–H295": 4.04}, "stiff_vibrations_per_cm": [2245, 2748], "bonded_neighbours_Å": {"Si23": "Si297 2.34, Si55 2.39, Si54 2.40, Si27 2.50", "H295": "Cl298 1.29", "Si297": "H301 1.48, Cl299 2.06, Cl300 2.08, Si23 2.34", "Cl298": "H295 1.29"}, "loewdin_charges_e": {"Si23": 0.01, "H295": 0.25, "Si297": 0.79, "Cl298": -0.16, "mean of all atoms": 0.04}, "gap_eV": {"r²SCAN+rVV10": 1.43, "HSE06-D3(BJ)": 1.86}, "dipole_e_Å": 0.31}, {"state": "the surface after the step", "is": "a minimum", "lengths_Å": {"Si297–Si23": 2.33}, "stiff_vibrations_per_cm": [2225], "bonded_neighbours_Å": {"Si23": "Si297 2.33, Si55 2.39, Si54 2.40, Si27 2.50", "Si297": "H301 1.48, Cl299 2.06, Cl300 2.07, Si23 2.33"}, "loewdin_charges_e": {"Si23": 0.0, "Si297": 0.8, "mean of all atoms": 0.04}, "gap_eV": {"r²SCAN+rVV10": 1.43, "HSE06-D3(BJ)": 1.86}, "band_edges_from_the_vacuum_eV": {"r²SCAN+rVV10": {"highest_filled": -5.34, "lowest_empty": -3.92}, "HSE06-D3(BJ)": {"highest_filled": -5.58, "lowest_empty": -3.72}}, "dipole_e_Å": 0.33}, {"state": "the leaving gas", "is": "a molecule of HCl", "lengths_Å": {"Cl298–H295": 1.28}, "stiff_vibrations_per_cm": [2972], "bonded_neighbours_Å": {"H295": "Cl298 1.28", "Cl298": "H295 1.28"}, "loewdin_charges_e": {"H295": 0.28, "Cl298": -0.19, "mean of all atoms": 0.05}, "homo_lumo_gap_eV": {"r²SCAN+rVV10": 7.77, "HSE06-D3(BJ)": 8.29}}]}, "structures": {"about": "Positions in Å of the reacting groups and the atoms that hold them, with the vacuum along +z. The slab is periodic in its plane, so two bonded atoms may be printed a cell apart. The minima and saddles are r²SCAN+rVV10's.", "the path's start": "Si23 7.71 10.67 13.73; Si27 7.75 13.16 13.55; Si54 5.77 9.89 12.57; Si55 9.61 9.85 12.54; H295 7.73 10.25 15.16; Si297 7.72 7.82 17.07; Cl298 6.04 7.84 15.92; Cl299 9.39 7.80 15.92; Cl300 7.74 9.48 18.25; H301 7.71 6.62 17.91", "the saddle": "Si23 7.70 10.70 13.58; Si27 7.73 13.19 13.56; Si54 5.73 9.85 12.54; Si55 9.65 9.82 12.54; H295 7.10 9.61 14.80; Si297 8.09 9.80 16.11; Cl298 6.10 8.01 15.07; Cl299 9.37 8.23 16.05; Cl300 9.21 11.49 16.53; H301 7.09 9.75 17.17", "the path's end": "Si23 7.72 10.67 13.73; Si27 7.75 13.16 13.55; Si54 5.77 9.87 12.57; Si55 9.62 9.86 12.53; H295 4.68 8.68 15.48; Si297 8.08 10.17 15.98; Cl298 5.59 7.77 15.65; Cl299 9.07 8.37 16.19; Cl300 9.33 11.66 16.69; H301 6.93 10.17 16.90"}, "run_times": ["relaxations with the learned potential PET-MAD and D3(BJ) (296 atoms): 41 s on 8 vCPUs (AMD EPYC).", "search for the step's paths with the learned potential PET-MAD and D3(BJ) (301 atoms): 8,635 s on 16 vCPUs (AMD EPYC).", "r²SCAN+rVV10 relaxation in our DFT code, with the learned potential PET-MAD choosing the steps, 4 runs (296 to 301 atoms): 129 to 295 s each on 16 vCPUs (AMD EPYC).", "a run of our DFT code that needed more memory, 9 runs (296 to 301 atoms): 168 to 372 s each on 16 vCPUs (AMD EPYC, Intel Xeon).", "r²SCAN+rVV10 single point in our DFT code, with a search for lower electronic states, 7 runs (296 to 301 atoms): 204 to 313 s each on 32 vCPUs (AMD EPYC, Intel Xeon).", "r²SCAN+rVV10 relaxation of a molecule in our DFT code, with the learned potential PET-MAD choosing the steps, 2 runs (2 to 5 atoms): 15 to 23 s each on 8 vCPUs (AMD EPYC).", "r²SCAN+rVV10 single point of a molecule in our DFT code, with a search for lower electronic states, 2 runs (2 to 5 atoms): 18 to 32 s each on 8 vCPUs (AMD EPYC).", "r²SCAN+rVV10 search for saddles and their ends in our DFT code, with the learned potential PET-MAD choosing the steps (301 atoms): 7,987 s on 16 vCPUs (Intel Xeon).", "rev-vdW-DF2 single point of a molecule in our DFT code, with a search for lower electronic states, 2 runs (2 to 5 atoms): 12 to 17 s each on 8 vCPUs (AMD EPYC, Intel Xeon).", "RPBE single point of a molecule in our DFT code, with a search for lower electronic states, 2 runs (2 to 5 atoms): 7 to 9 s each on 8 vCPUs (AMD EPYC, Intel Xeon).", "HSE06-D3(BJ) single point of a molecule in our DFT code, with a search for lower electronic states, 2 runs (2 to 5 atoms): 16 to 19 s each on 8 vCPUs (AMD EPYC, Intel Xeon).", "ωB97M-V single point of a molecule in our DFT code, with a search for lower electronic states, 2 runs (2 to 5 atoms): 47 to 86 s each on 8 vCPUs (AMD EPYC, Intel Xeon).", "rev-vdW-DF2 single point in our DFT code, with a search for lower electronic states (296 atoms): 148 s on 32 vCPUs (AMD EPYC).", "RPBE single point in our DFT code, with a search for lower electronic states (296 atoms): 235 s on 16 vCPUs (AMD EPYC).", "HSE06-D3(BJ) single point in our DFT code, with a search for lower electronic states (296 atoms): 47 s on one H200.", "ωB97M-V single point in our DFT code, with a search for lower electronic states (296 atoms): 210 s on one H200.", "rev-vdW-DF2 single points on 4 structures in our DFT code, with a search for lower electronic states (301 atoms): 719 s on 32 vCPUs (AMD EPYC).", "RPBE single points on 4 structures in our DFT code, with a search for lower electronic states (301 atoms): 1,193 s on 16 vCPUs (AMD EPYC).", "HSE06-D3(BJ) single points on 4 structures in our DFT code, with a search for lower electronic states (301 atoms): 195 s on one H200.", "ωB97M-V single points on 4 structures in our DFT code, with a search for lower electronic states (301 atoms): 855 s on one H200.", "r²SCAN+rVV10 force constants by finite differences in our DFT code, 5 runs (296 to 301 atoms): 1,443 to 2,925 s each on 16 vCPUs (AMD EPYC).", "r²SCAN+rVV10 force constants by finite differences in our DFT code, 2 runs (2 to 5 atoms): 37 to 65 s each on 8 vCPUs (AMD EPYC, Intel Xeon).", "single points of a molecule or a capped cluster in HSE06-D3(BJ), ωB97M-V, r²SCAN+rVV10, in a triple-zeta basis, in our DFT code, 7 runs (2 to 19 atoms): 5 to 40 s each on 8 vCPUs (AMD EPYC, Intel Xeon).", "CCSD(T) of a molecule or a capped cluster in a triple-zeta basis, with MP2 in a quadruple-zeta one, in our DFT code, 3 runs (2 to 14 atoms): 5 to 48 s each on 8 vCPUs (AMD EPYC).", "CCSD(T) of a molecule or a capped cluster in a triple-zeta basis, with MP2 in a quadruple-zeta one, in our DFT code, 4 runs (17 to 19 atoms): 69 to 150 s each on 16 vCPUs (AMD EPYC)."]}